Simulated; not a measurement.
{"formula": "Ra2N2Br", "space_group": "C2/c", "property": "band gap", "method": {"name": "HSE06, without phonons or spin–orbit coupling", "program": "dft", "known_error": "In our tests HSE06 left no gap in two magnets that are measured to have one of about 1 eV or more."}, "notes": ["The calculation keeps the crystal's symmetry, so it could miss a gap that needs orbitals or charges to order, or atoms to pair.", "The remaining notes are on the crystal's structure and ground state.", "Nearly all the compounds of Ra from which the hull is built are copies of like elements' compounds, so a missing competing phase is likelier than usual."], "caution": "The crystal's structure or ground state is in some doubt; see the notes after the results.", "structure": {"cell": {"a": 16.458, "b": 4.44, "c": 7.386, "beta": 100.79}, "sites": [["Ra", "8f", 0.1489, 0.1971, 0.1487], ["N", "8f", 0.2279, 0.3587, 0.5236], ["Br", "4e", 0, 0.7, 0.25]], "relaxed_in": "r²SCAN+rVV10", "starting_structure": "a guess, made by putting other elements into another crystal's structure, with its cell estimated from like compounds, by learned potentials and a fit to DFT's volumes"}, "values": {"band_gap_eV": 0.0}, "ground_state": {"method": "r²SCAN+rVV10", "program": "dft", "energy_above_hull_meV_per_atom": 0, "band_gap_eV": 0.0, "band_gap_with_spin_orbit_eV": 0.0, "magnetic_order": "ferromagnetic", "kind_of_order_is_decided_in_this_method": false}, "notes_on_the_results": {"notes": ["Neither spin has a gap at the Fermi level in HSE06.", "The remaining notes are on the crystal's structure and ground state.", "The magnetic order is undecided, since the lowest states are too close to rank with confidence. DFT often gives a metal weak moments that the real one lacks, so this one's may not be real."]}, "run_times": {"this_property": ["HSE06 single point with band energies (10 atoms, 72 k-points, bands at 12 k-points, spin-polarised): 39 s on 32 vCPUs (AMD EPYC)."]}}